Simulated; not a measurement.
{"formula": "Sr2CoO2Cl2", "space_group": "I4/mmm", "property": "altermagnetism and spin splitting", "method": {"name": "r²SCAN+U (U = 2.3 eV on Co)", "program": "dft", "known_error": "Its classing of a given order agreed with a second analysis for all 137 antiferromagnets in our tests, so it is as sure as the calculated order and structure."}, "notes": ["In the calculated order, spins are opposed in all of the Co–Co pairs at 4.06 Å and in none at 5.74 Å. The real crystal's pattern can be another.", "The remaining notes are on the crystal's structure and ground state.", "In our tests on oxides, the gap in r²SCAN with a U missed measured ones by 0.5 eV on average, and was about as often too wide as too narrow.", "r²SCAN+U can choose the wrong magnetic order, or give one to a crystal that really has none."], "structure": {"cell": {"a": 4.057, "c": 15.214}, "sites": [["Sr", "4e", 0, 0, 0.3927], ["Co", "2a", 0, 0, 0], ["O", "4c", 0, 0.5, 0], ["Cl", "4e", 0, 0, 0.1799]], "relaxed_in": "r²SCAN+U (U = 2.3 eV on Co)", "starting_structure": "a calculated one from the Materials Project"}, "values": {"is_altermagnet": false, "largest_spin_moment_within_a_sphere_μB": 2.48}, "ground_state": {"method": "r²SCAN+U", "program": "dft", "energy_above_hull_meV_per_atom": 0, "magnetic_order": "antiferromagnetic"}, "notes_on_the_results": {"notes": ["It isn't an altermagnet, since a translation takes one spin's atoms to the other's, which makes the two spins' bands the same at every k-point. None of the orders that were searched is one."]}}